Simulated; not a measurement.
{"formula": "La5YN6", "space_group": "C2/m", "property": "electric field gradients and quadrupole couplings", "method": {"name": "r²SCAN", "program": "dft", "known_error": "In our tests on 74 crystals, 83 quadrupole couplings of various elements lay typically 10% from the measured ones, and within 25% four times in five, though small ones can be far off."}, "notes": ["The gradients are for atoms at rest. Vzz is the tensor's principal value of largest size. A coupling is the size of eQVzz/h, for the isotope's tabulated quadrupole moment Q (Stone, IAEA, INDC(NDS)-0833, 2021). A site's number counts its element's sites in the structure's order."], "caution": "Some of these results are doubtful; see the notes after them.", "structure": {"cell": {"a": 6.42, "b": 11.121, "c": 6.408, "beta": 109.45}, "sites": [["La", "2a", 0, 0, 0], ["La", "4g", 0, 0.3361, 0], ["La", "4h", 0, 0.1673, 0.5], ["Y", "2d", 0, 0.5, 0.5], ["N", "4i", 0.2609, 0, 0.7464], ["N", "8j", 0.2417, 0.3397, 0.7436]], "relaxed_in": "r²SCAN", "starting_structure": "a calculated one from the Alexandria database"}, "values": {"sites": {"La1": {"Vzz_1e21_V_per_m2": -8.06, "asymmetry": 0.85, "isotope": "139La", "quadrupole_coupling_size_MHz": 40.2, "highest_NQR_line_MHz": 7.94}, "La2": {"Vzz_1e21_V_per_m2": -4.95, "asymmetry": 0.4, "isotope": "139La", "quadrupole_coupling_size_MHz": 24.7, "highest_NQR_line_MHz": 5.2}, "La3": {"Vzz_1e21_V_per_m2": 3.59, "asymmetry": 0.14, "isotope": "139La", "quadrupole_coupling_size_MHz": 17.9, "highest_NQR_line_MHz": 3.82}, "Y": {"Vzz_1e21_V_per_m2": 0.67, "asymmetry": 0.73}, "N1": {"Vzz_1e21_V_per_m2": 1.06, "asymmetry": 0.36, "Vzz_axis": "along its bonds to La and Y", "isotope": "14N", "quadrupole_coupling_size_MHz": 0.525, "highest_NQR_line_MHz": 0.441}, "N2": {"Vzz_1e21_V_per_m2": 1.15, "asymmetry": 0.21, "Vzz_axis": "along its bonds to La and Y", "isotope": "14N", "quadrupole_coupling_size_MHz": 0.568, "highest_NQR_line_MHz": 0.455}}}, "ground_state": {"method": "r²SCAN", "program": "dft", "energy_above_hull_meV_per_atom": 36, "magnetic_order": "none"}, "notes_on_the_results": {"notes": ["By Löwdin's projections, N1's p orbital along the axis of Vzz holds 1.38 electrons, and the two across it 1.40 each on average; N2's p orbital along the axis of Vzz holds 1.38 electrons, and the two across it 1.40 each on average. These counts move charge from anions to cations, so they compare only between sites with like neighbours, and to about 0.03 electron. In our tests an imbalance of under 0.2 electron followed the gradient poorly.", "Where the asymmetry is near 1, Vzz's sign and axis say little.", "The remaining notes are on the crystal's structure and ground state.", "In r²SCAN, a gap as narrow as this crystal's is often half the real one, or less."]}, "run_times": {"this_property": ["r²SCAN single point with electric field gradients (12 atoms, 192 k-points): 17 s on 4 vCPUs (AMD EPYC).", "r²SCAN single point (12 atoms, 192 k-points): 27 s on 4 vCPUs (AMD EPYC).", "Together these used 2.9 vCPU-minutes."]}}